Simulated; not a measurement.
{"material": "amorphous Al₄₂Hf₃₆Y₂₂ oxide", "nominal_atomic_percent": {"Al": 15.67, "Hf": 13.43, "O": 62.69, "Y": 8.21}, "how_its_cells_were_made": "The learned potential PET-MAD-S 1.6 cooled 6 melts of about 100 atoms (starting temperature 3900 to 4400 K) at 85 to 97 K/ps, with its pressure corrected to DFT's, to 45% of their starting temperature, and then to 300 K in a few ps. VASP, in r²SCAN+rVV10 without spin, then relaxed each glass's atoms and volume at 0 K. Springs kept the hot anions from pairing. So fast a quench leaves more disorder than a real glass has, and the composition may really crystallise or unmix.", "cell": "Number 2 of 6. One cell's values scatter about the glass's.", "atoms_in_the_cell": {"Al": 16, "Hf": 13, "O": 62, "Y": 8}, "structure": {"method": "A learned potential's quench, last relaxed in r²SCAN+rVV10 by our DFT code.", "cubic_cell_side_angstrom": 10.676, "positions_angstrom": {"Al": [[6.81, 2.35, 6.59], [1.48, 5.37, 5.23], [7.85, 0.28, 1.41], [9.88, 8.26, 1.96], [4.67, 9.14, 3.03], [2.46, 10.47, 2.21], [10.55, 7.93, 5.4], [5.41, 3.86, 4.35], [1.72, 1.2, 6.48], [4.26, 2.47, 8.03], [2.83, 0.13, 8.94], [7.81, 2.14, 3.72], [4.14, 5.46, 9.97], [1.98, 7.8, 3.66], [10.46, 7.86, 9.08], [9.49, 2.47, 6.3]], "Hf": [[2.18, 2.55, 3.52], [9.5, 3.08, 0.82], [5.29, 0.02, 10.64], [2.63, 7.79, 7.3], [2.82, 8.08, 0.13], [10.66, 0.09, 0.11], [5.93, 8.39, 8.2], [2.39, 2.61, 0.36], [5.45, 5.15, 7.52], [1.55, 4.18, 8.12], [7.84, 5.77, 9.68], [4.21, 10.56, 5.74], [6.52, 7.59, 1.18]], "O": [[9.89, 9.6, 9.3], [5.89, 3.2, 7.84], [6.99, 7.67, 9.86], [10.47, 7.59, 0.42], [1.41, 3.67, 4.9], [0.25, 8.18, 3.41], [8.89, 1.16, 0.25], [7.89, 0.5, 3.17], [0.49, 1.95, 1.08], [8.16, 1.25, 6.83], [3.79, 9.45, 9.54], [4.15, 9.59, 1.4], [4.03, 4.06, 0.53], [7.88, 6.43, 4.97], [3.69, 4.23, 8.55], [3.94, 3.39, 3.6], [7.41, 5.79, 1.01], [2.99, 9.29, 3.56], [8.09, 3.71, 6.43], [2.61, 6.2, 4.19], [1.96, 5.82, 6.95], [1.58, 9.65, 0.91], [6.45, 2.51, 4.77], [10.14, 7.94, 7.21], [8.27, 3.82, 10.14], [1.51, 0.95, 9.71], [4.38, 6.8, 8.28], [1.66, 8.23, 5.57], [2.48, 6.15, 10.07], [10.57, 3.68, 7.18], [9.92, 4.77, 1.83], [6.0, 4.72, 2.91], [8.01, 3.11, 2.25], [3.16, 1.37, 1.7], [2.29, 7.15, 1.91], [5.53, 7.63, 3.01], [1.58, 8.22, 8.96], [9.3, 9.22, 5.15], [0.97, 3.86, 10.01], [5.89, 5.02, 9.68], [4.02, 1.45, 9.52], [6.34, 1.43, 0.87], [6.28, 10.14, 9.05], [9.59, 9.98, 1.75], [2.84, 1.2, 5.1], [9.74, 6.17, 9.03], [10.57, 6.13, 5.12], [8.28, 7.68, 2.5], [7.15, 8.86, 6.77], [6.76, 9.6, 1.07], [2.52, 10.46, 7.26], [4.61, 6.88, 0.53], [5.08, 1.23, 6.83], [1.96, 3.96, 1.96], [9.37, 2.3, 4.49], [0.01, 0.96, 6.3], [1.27, 0.66, 3.22], [5.48, 10.01, 4.3], [5.06, 4.91, 5.66], [2.46, 2.45, 7.5], [4.37, 8.75, 6.71], [7.14, 6.22, 7.74]], "Y": [[8.23, 5.41, 3.09], [3.81, 5.43, 2.47], [10.03, 0.21, 3.95], [6.25, 3.63, 0.79], [7.27, 8.41, 4.58], [0.85, 5.66, 0.79], [9.07, 5.62, 6.69], [8.98, 9.99, 7.31]]}}, "density": {"method": "The volume that VASP's r²SCAN+rVV10 gave after the learned potential's quench.", "known_error": "It was 4% from the measured density (root mean square) in 45 oxide glasses and dense films.", "g_per_cm3": 6.08}, "thermal_conductivity": {"method": "Calculated by the harmonic theory of Allen and Feldman, in r²SCAN+rVV10 without spin, by our plane-wave PAW DFT code. That relaxed the cell's atoms again at its volume, to 0.003 eV/Å, and found its force constants by perturbation theory, at 500 eV and Γ. They were interpolated to 4×4×4 wavevectors, with the long-ranged forces of the Born charges. A mode's diffusivity sums its couplings to the others by the heat flux, and we gave that sum's delta function a Gaussian's standard deviation of 1.3 meV, which is four spacings of the lower half of the modes. The modes have Bose–Einstein statistics, and the structure is frozen at every temperature. Anharmonicity, the long free paths of sound waves, any electrons' heat and a film's interfaces are left out.", "known_error": "It usually reads low, and it failed its check on films. For about 55 bulk oxide glasses at room temperature, it gave a median 0.8 of the measured value, and 0.65 to 1.1 for eight in ten. About a quarter of those were measured as diffusivities, which we multiplied by our own heat capacities. For 19 oxide and nitride films the median was 0.8 too, but that range was 0.5 to 1.6, and it predicted the changes between one laboratory's films no better than assuming none. In–Zn and In–Ga–Zn oxides read 0.45 to 0.75, and no oxide of Hf or Zr could be checked. Other temperatures are nearly unchecked, and the cold values can be much lower still, as Si₃N₄'s was at 100 K.", "at_300_k_w_per_m_k": 0.822, "along_x_y_and_z_at_300_k_w_per_m_k": [0.82, 0.794, 0.853], "by_temperature_w_per_m_k": {"100 K": 0.36, "150 K": 0.524, "200 K": 0.653, "250 K": 0.751, "300 K": 0.822, "400 K": 0.915, "500 K": 0.968, "600 K": 1.0}}, "dielectric_response": {"method": "Perturbation theory in r²SCAN+rVV10 by our DFT code, on a shifted 2×2×2 mesh, with the ions' part from the harmonic modes at Γ. One soft mode can dominate that part in a cell.", "known_error": "These weren't themselves checked against measurements. In 356 oxide cells both constants were a median 2% above those of a method in VASP, whose static constant erred by about 25% against measured oxides. That one was 1.6 to 1.8 times too high for five of nine films with much La or Zr, and only 0.4 to 0.6 of the four highest measured constants, those of Nb₂O₅, SrTa₂O₆, LaLuO₃ and a bismuth borate.", "electronic_dielectric_constant": 3.6, "static_dielectric_constant": 14.4, "mean_born_charges_e": {"Al": 2.86, "Hf": 4.67, "O": -2.2, "Y": 3.74}}, "run_times": ["r²SCAN+rVV10 relaxation, perturbation theory with a field and Allen–Feldman sums in our DFT code (99 atoms): 538 s on 16 vCPUs (AMD EPYC)."]}